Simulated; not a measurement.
{"formula": "Ag2RhF6", "space_group": "P4_2/mnm", "property": "magnetic ordering temperature, exchange couplings and magnons", "method": {"name": "r²SCAN linear response, with a classical Monte Carlo", "program": "The DFT code and UppASD 6.0.2"}, "notes": ["These values belong to the calculated collinear order, which may well not be the real one, and another order would have others.", "The spins are turned slightly, with all the electrons free to relax, and the energy is mapped on E = −Σ J e·e over pairs of unit vectors, so a positive J favours parallel spins.", "The Curie–Weiss temperature is much rougher than an ordering temperature, and can have the wrong sign where couplings compete.", "A coupling's neighbours are the number of such pairs that an atom of its first site has, on average.", "The remaining notes are on the crystal's structure and ground state.", "Without a U, r²SCAN can turn an insulating oxide or halide with moments into a metal.", "r²SCAN can give a metal moments that are too large, or that the real one lacks, and can choose the wrong order."], "caution": "Some of these results are doubtful; see the notes after them.", "values": {"curie_temperature_K": 85, "mean_field_temperature_K": 100, "curie_weiss_temperature_K": 100, "model_keeps_the_order": true, "magnon_bandwidth_meV": 65, "spin_wave_stiffness_meV_Å2": 390, "exchange_stiffness_pJ_per_m": 1.2, "mean_spins_with_what_they_induce_μB": {"Rh": 1.0}, "chief_couplings": [{"pair": "Rh–Rh", "distance_Å": 5.06, "neighbours": 4, "J_meV": 1.86}, {"pair": "Rh–Rh", "distance_Å": 6.32, "neighbours": 8, "J_meV": 1.24}, {"pair": "Rh–Rh", "distance_Å": 7.16, "neighbours": 2, "J_meV": 2.24}, {"pair": "Rh–Rh", "distance_Å": 7.16, "neighbours": 2, "J_meV": 0.76}, {"pair": "Rh–Rh", "distance_Å": 9.55, "neighbours": 16, "J_meV": 0.1}]}, "structure": {"cell": {"a": 5.062, "c": 10.425}, "sites": [["Ag", "4e", 0, 0, 0.3369], ["Rh", "2a", 0, 0, 0], ["F", "4f", 0.2708, 0.2708, 0], ["F", "8j", 0.3196, 0.3196, 0.3592]], "relaxed_in": "r²SCAN", "starting_structure": "a calculated one from the Open Quantum Materials Database"}, "ground_state": {"method": "r²SCAN", "program": "dft", "energy_above_hull_meV_per_atom": 0, "magnetic_order": "ferromagnetic"}, "notes_on_the_results": {"notes": ["An oxide or a halide without a gap is often a false metal, whose couplings can be far from the real crystal's.", "In this calculation it is a metal. The moment on Ag (0.15 μB) counts as induced, and not as a spin. Induced moments are by Hirshfeld's partitioning.", "All of one atom's couplings add up to: Rh +25.9 meV. The model fades them out between 12 and 24 Å, and each sum is of the faded ones, though the chief couplings are given whole.", "In the model this order is stable against every small turn, so no spiral, canting or other order lies lower.", "Moments this small change their size as they turn, which the model leaves out, so the temperatures may be wrong by a factor of two or more.", "The magnons are from linear spin-wave theory without anisotropy. The higher magnons would be broadened by the electrons' spin flips. The model holds these small moments at a fixed size, so its magnons may be far off.", "The response is on a k-mesh of 432 points, with a smearing of 0.1 eV.", "A metal's distant couplings converge slowly. In our test on 142 metals of up to 16 atoms, by the force theorem, a k-mesh 1.5 times as fine, with the couplings faded out by 36 Å, changed the mean-field temperature by a median 1%. It changed those stiffnesses and magnon speeds that we would give as values by a median 3%, and one in ten by over 14%, and it reversed the order's stability against small turns in 9 of the metals.", "The remaining notes are on the crystal's structure and ground state.", "The ground state leaves out spin–orbit coupling, which is strong on Rh, and can change or remove the moments, and with them the order and any gap."]}, "run_times": {"this_property": ["r²SCAN single point (18 atoms, 64 k-points, spin-polarised, light settings): 14 s on 4 vCPUs (AMD EPYC).", "r²SCAN single point with exchange couplings (18 atoms, 432 k-points, spin-polarised): 7.5 min on 16 vCPUs (Intel Xeon).", "UppASD, classical Heisenberg Monte Carlo temperature scan with the model's ground state and spin waves (2 spins and 456 couplings per cell, supercells of some thousands of spins): 2.4 min on 2 vCPUs (AMD EPYC).", "Together these used 2.1 vCPU-hours."]}}